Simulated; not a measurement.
{"formula": "CaCu3Cr4O12", "space_group": "Im-3", "property": "magnetic ground state among collinear orders", "method": {"name": "r²SCAN+U (U = 1 eV on Cr)", "program": "dft", "known_error": "On oxides and halides with a U in our tests, it told rightly whether a magnet has a net moment or is an antiferromagnet in 158 of 184, missed measured ordered moments by 0.3 μB on average, and gave an order to 10 of 11 that really have none. Its competing phases and elements may have used any of our builds. Put on one zero, their energies agreed within 0.13 meV per atom in nine of ten, but about one magnetic run in fifty ended in another state."}, "notes": ["The moments are spins alone, and a site's is that within a sphere whose radius is about 0.4 of its atom's shortest bond.", "r²SCAN binds monovalent Cu in oxides too weakly against divalent Cu and the metal, by about 0.1 eV for each Cu atom in our test against measurement. So it makes Cu₂O unstable against CuO and Cu, though the real one is stable."], "caution": "Some of these results are doubtful; see the notes after them.", "structure": {"cell": {"a": 7.238}, "sites": [["Ca", "2a", 0, 0, 0], ["Cu", "6b", 0, 0.5, 0.5], ["Cr", "8c", 0.25, 0.25, 0.25], ["O", "24g", 0, 0.1736, 0.3097]], "relaxed_in": "r²SCAN+U (U = 1 eV on Cr)", "starting_structure": "a calculated one from the Alexandria database"}, "values": {"magnetic_order": "antiferromagnetic", "kind_of_order_is_decided_in_this_method": true, "net_moment_μB_per_formula_unit": 0.0, "site_moments_μB": {"Cr": [2.1, -2.1]}, "list_of_orders": [{"order": "the ground state's order (spins opposed in all of the Cr–Cr pairs at 3.63 Å and none at 5.13 Å)", "energy_meV_per_magnetic_atom": -60}, {"order": "spins opposed in 2/3 of the Cr–Cr pairs at 3.63 Å and 2/3 at 5.13 Å", "energy_meV_per_magnetic_atom": -59}, {"order": "spins opposed in 1/3 of the Cr–Cr pairs at 3.63 Å and 2/3 at 5.13 Å", "energy_meV_per_magnetic_atom": -44}, {"order": "spins opposed in half of the Cr–Cr pairs at 3.63 Å and half at 5.13 Å", "energy_meV_per_magnetic_atom": -44}, {"order": "parallel spins", "energy_meV_per_magnetic_atom": 0}]}, "ground_state": {"method": "r²SCAN+U", "program": "dft", "energy_above_hull_meV_per_atom": 20}, "notes_on_the_results": {"notes": ["By their coarse meshes of k-points, the list's energies can be several meV off.", "Spins are opposed in all of the Cr–Cr pairs at 3.62 Å and in none at 5.12 Å. The spins form alternating (111) layers, 2.1 Å apart.", "This is the lowest state found from 23 collinear starts. The list's distances and energies, per Cr, are from rougher runs with fewer k-points, on the structure relaxed from parallel spins. With the two compared states relaxed and with the full k-points, this state lies 66 meV per Cr below parallel spins. The list leaves out further states, from −30 up.", "The electrons with a U may settle in several states, and this is the lowest that a search found in this cell.", "The ground state's Fermi level lies about 0.1 eV below a gap of about 0.6 eV, with 2 holes between them for every 40 atoms.", "The crystal comes out as a metal with its U, which suits insulators: a U favours moments, and an order of charges or orbitals that would open a gap can be missed."]}}